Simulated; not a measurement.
{"formula": "Mg2MnIn3S8", "space_group": "C2/m", "property": "band gap", "method": {"name": "HSE06, without phonons or spin–orbit coupling", "program": "dft", "known_error": "In our tests on 44 magnetic insulators of 3d metals, HSE06 missed the measured gap, mostly an edge of absorption, by 0.7 eV on average, and was usually too wide."}, "notes": ["The least direct gap is taken within one spin.", "HSE06's band edges were sought on its k-mesh, at points where the ground state's bands lie at or near their edges, and where its own levels pointed to a narrower gap. So a place that symmetry doesn't fix is usually taken from those bands, and is only rough.", "HSE06 can hold up moments and open a false gap in a compound that is really a metal, as many with one d electron or a mixed valence are.", "HSE06 with spin–orbit coupling isn't set up here for magnets.", "Spin–orbit coupling, which is left out, may change this gap.", "Coordinates of k are in the reciprocal axes of the conventional cell.", "The remaining notes are on the crystal's structure and ground state.", "r²SCAN can give a metal moments that are too large, or that the real one lacks, and can choose the wrong order."], "caution": "The crystal's structure or ground state is in some doubt; see the notes after the results.", "structure": {"cell": {"a": 13.19, "b": 7.498, "c": 7.427, "beta": 123.8}, "sites": [["Mg", "4i", 0.3783, 0, 0.6306], ["Mn", "2a", 0, 0, 0], ["In", "2c", 0, 0, 0.5], ["In", "4e", 0.25, 0.25, 0], ["S", "4i", 0.2381, 0, 0.7475], ["S", "4i", 0.2465, 0, 0.2358], ["S", "8j", 0.0073, 0.2274, 0.776]], "relaxed_in": "r²SCAN", "starting_structure": "a calculated one from the Materials Project"}, "values": {"band_gap_eV": 0.54, "gap_type": "indirect", "valence_top_at": "Γ", "conduction_bottom_at": "near k = (1, 0.47, −0.5)", "least_direct_gap_eV": 0.88, "least_direct_gap_at": "near k = (0, 0.44, 0.5)", "band_gap_with_spin_orbit_eV": null}, "ground_state": {"method": "r²SCAN", "program": "dft", "energy_above_hull_meV_per_atom": 32, "band_gap_eV": 0.0, "magnetic_order": "ferromagnetic"}, "notes_on_the_results": {"notes": ["Both edges belong to the majority spin.", "The structure was relaxed as a metal's, since r²SCAN leaves it no gap.", "The remaining notes are on the crystal's structure and ground state.", "The crystal's relaxation began in space group R-3m with 14 atoms in the primitive cell, and didn't keep that symmetry.", "The ground state's bands, in r²SCAN, touch or overlap only slightly, and that functional can close a real gap."]}, "run_times": {"this_property": ["HSE06 single point with band energies, 4 runs (14 atoms, 48 k-points, spin-polarised): from 54 s (bands at 4 k-points) to 67 s (bands at 9 k-points) on 16 vCPUs (AMD EPYC), summing to 4.2 min.", "PBEsol+U single point, 2 runs (14 atoms, 2×2×2 k-mesh, spin-polarised): 8 to 10 s each on 4 vCPUs (AMD EPYC).", "PBEsol+U search for the lowest filling of the orbitals (14 atoms, 2×2×2 k-mesh, spin-polarised, light settings): 8 s on 4 vCPUs (AMD EPYC).", "Together these used 68 vCPU-minutes."]}}